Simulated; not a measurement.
{"fragment": "CH3CH2CH3", "formula": "C3H8", "face": "Mo₃Si(110)", "about": "Part of a network of reactions for the thermal atomic layer deposition of Mo3Si on itself. The slab was cut from the crystal at rev-vdW-DF2's lattice (a = 4.891 Å), and is 6.7 Å thick, with its lowest 44% of atoms held and Si outermost. In rev-vdW-DF2 it had the lowest surface energy of 15 endings of 5 low-index faces that aren't polar, each in its smallest cell, at chemical potentials midway between those of the film's equilibria with its two neighbouring solids. In rev-vdW-DF2's tests of this slab with Cl, CO and an adatom, a finer k-mesh than the energies' moved an energy of adsorption by up to 0.008 eV (0.5%), a wider cell (where the site was the same) by 0.005 eV (0.3%), and more held layers by 0.05 eV (3.1%), where the percentages are of those energies' mean size.", "method": "Plane-wave PAW DFT. rev-vdW-DF2 made the structures and vibrations, from starts that learned potentials proposed, and r²SCAN+rVV10, optB88-vdW and RPBE are single points on those structures. optB88-vdW is close kin to rev-vdW-DF2, so their agreement shows little, and RPBE has no dispersion, so it binds large fragments too weakly. A star marks what is adsorbed. Each fragment is alone in its cell on a clean face, where a film that grows is crowded and rough. Energies are electronic, with no zero-point energy unless they say so. The slab is Mo48Si24, with its lowest 32 atoms held, in a cell of 1.35 nm² by 25 Å, with a dipole correction. Its k-mesh is 2×2 shifted for structures and 3×3 shifted for energies, which are extrapolated from a Gaussian smearing of 0.2 eV. Each energy had a search for lower electronic states. rev-vdW-DF2's also tested for a magnet, and the other methods have spin only where it found one. Free molecules and solids were relaxed in rev-vdW-DF2 too, in cells and meshes of their own, and each method has one cutoff for them and the slab. Atoms count as bonded within 1.22 times the sum of their covalent radii plus 0.1 Å, and hollows of different stacking aren't told apart. Wavenumbers are with the slab held still, so by the reduced mass the stretch of a bond to one of its atoms is too low, by up to about half where that atom is much the lighter.", "search": "The learned potential PET-MAD relaxed 112 starts, which were made by docking it at random sites. It then tried 64 changes to the lowest. Another learned potential relaxed 144 more starts. DFT relaxed 5 of the proposed structures.", "known_errors": ["Against 9 binding energies of H, O and small molecules on Ru, Rh and Ir, derived from measurements, the mean absolute error was 0.33 eV (29% of the mean size) in rev-vdW-DF2, 0.49 (43%) in r²SCAN+rVV10, 0.33 (29%) in optB88-vdW and 0.29 (25%) in RPBE. In rev-vdW-DF2, all of them were too strong. RPBE's error is mostly that of NH₃ and two alkanes, which it binds too weakly or not at all. In rev-vdW-DF2, 7 differences between them of over 0.2 eV (0.61 on average) were 25% off, and 100% had the right sign. So rev-vdW-DF2 missed our pass mark (0.2 eV and 25%, with differences under 50% off and 85% right in sign). Trends between faces are barely tested. No measured case had a halogen, a precursor or a large ligand, or was on Mo or a compound.", "A random 75 early fragments were searched again, about three times as hard and from another seed. In rev-vdW-DF2 that found a state over 0.1 eV lower (3% of a mean formation energy) in 6 of them, by at most 0.8 eV. The larger ones among them had had about 50 to 65 starts on PET-MAD, where later ones have 112."], "adsorption_energy_eV": {"reaction": "CH3CH2CH3(g) → CH3CH2CH3*", "rev-vdW-DF2": -0.37, "r²SCAN+rVV10": -0.39, "optB88-vdW": -0.43, "RPBE": 0.2, "range": "0.63 eV, 181% of their mean size (0.06 eV without RPBE)", "signs": "differ, but only by RPBE's"}, "formation_energy_eV": {"reaction": "3 CH4(g) → CH3CH2CH3* + 2 H2(g)", "rev-vdW-DF2": 0.97, "r²SCAN+rVV10": 1.11, "optB88-vdW": 0.91, "RPBE": 1.81, "range": "0.90 eV, 75% of their mean size (0.20 eV without RPBE)", "signs": "agree"}, "desorption": {"about": "Whole, by detailed balance with an ideal gas, assuming that every collision sticks with no barrier, on 15 sites a nm². It may react sooner. The adsorbate's atoms vibrate harmonically on a rigid slab, with imaginary modes and those under 50 cm⁻¹ raised to that, which understates the entropy of what is loosely bound.", "°C": [200, 300, 400], "rev-vdW-DF2_zero_point_change_on_adsorbing_eV": -0.01, "free_energy_of_adsorption_at_10_Pa_eV": {"rev-vdW-DF2": [0.72, 0.93, 1.15], "r²SCAN+rVV10": [0.69, 0.91, 1.12], "optB88-vdW": [0.65, 0.87, 1.08]}, "log10_rate_constant_per_s": {"rev-vdW-DF2": [11.7, 12.3, 12.6], "r²SCAN+rVV10": [11.4, 12.0, 12.4], "optB88-vdW": [11.0, 11.7, 12.1], "range": [0.7, 0.6, 0.5]}, "unbound_at_this_structure_or_too_weakly_bound_for_a_rate_in": ["RPBE"]}, "in_rev-vdW-DF2": {"bonded": "no bond to the slab", "bonds_to_the_slab_Å": "none, and the nearest contact is 2.27 Å", "own_bonds_Å": {"C1–C5": 1.52, "C5–C8": 1.52}, "bader_charge_e": -0.02, "bader_charges_e": {"C1": 0.03, "C5": 0.07, "C8": 0.03}, "work_function_eV": {"clean": 4.7, "with_it": 4.45}, "largest_move_of_a_slab_atom_Å": 0.04, "wavenumbers_cm-1": "32 42 51 84 93 140 228 280 369 703 863 864 903 1040 1140 1157 1197 1307 1347 1351 1368 1430 1434 1445 1450 2649 2926 2932 2952 2990 2997 2998 3002", "structure_Å": "C1 0.00 0.00 3.46; H2 -0.64 -0.85 3.19; H3 1.03 -0.24 3.15; H4 0.00 0.09 4.56; C5 -0.49 1.29 2.82; H6 -0.52 1.13 1.71; H7 -1.53 1.49 3.10; C8 0.40 2.49 3.10; H9 1.43 2.32 2.75; H10 0.44 2.70 4.18; H11 0.02 3.40 2.60"}, "run_times": ["a search for a fragment's poses with the learned potential PET-MAD (83 atoms): 372 s on 16 vCPUs (AMD EPYC).", "relaxations with a learned potential, and not DFT (83 atoms): 35 s on one shared H100.", "rev-vdW-DF2 relaxation of a slab, 6 runs (72 to 83 atoms): 31 to 541 s each on 16 vCPUs (AMD EPYC, Intel Xeon).", "rev-vdW-DF2 single point on a slab, with a search for lower electronic states, 3 runs (72 to 83 atoms): 15 to 250 s each on 16 vCPUs (AMD EPYC).", "r²SCAN+rVV10 single point on a slab, with a search for lower electronic states, 2 runs (72 to 83 atoms): 108 to 272 s each on 16 vCPUs (AMD EPYC, Intel Xeon).", "optB88-vdW single point on a slab, with a search for lower electronic states, 2 runs (72 to 83 atoms): 43 to 76 s each on 16 vCPUs (AMD EPYC).", "RPBE single point on a slab, with a search for lower electronic states, 2 runs (72 to 83 atoms): 35 to 78 s each on 16 vCPUs (AMD EPYC).", "rev-vdW-DF2 force constants of an adsorbate by finite differences in the DFT code, 2 runs (83 atoms): 589 to 2,182 s each on 16 vCPUs (AMD EPYC, Intel Xeon)."]}